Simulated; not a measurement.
{"formula": "GeSeCl2", "space_group": "Pnna", "property": "spin–orbit splittings at the band edges", "method": {"name": "r²SCAN with spin–orbit coupling", "program": "dft", "known_error": "In our tests on 11 semiconductors with no atom heavier than tellurium, r²SCAN's split-off energies were typically 5% under the measured ones (in Carrier and Wei, arXiv:cond-mat/0403409), while its gaps are usually too narrow, and its spin splittings have had only one test against measurement (Sakano et al., arXiv:1205.3005)."}, "notes": ["The bands, and so the gap, were made self-consistent with spin–orbit coupling, with no atom moved.", "The crystal has an inversion, which with time reversal keeps every level twofold, so no band's spins are split.", "Coordinates of k are in the reciprocal axes of the conventional cell.", "The remaining notes are on the crystal's structure and ground state.", "The gap of a halide in r²SCAN+rVV10 is typically 25 to 35% too narrow, by our tests."], "values": {"r²SCAN_gap_without_the_coupling_eV": 2.73, "r²SCAN_gap_with_the_coupling_eV": 2.7, "valence_top_at": "near k = (0.5, 0.48, 0.5)", "conduction_bottom_at": "near k = (0.5, 0.48, 0.5)", "valence_spin_splitting_meV": 0, "valence_spin_splitting_coefficient_α_eV_Å": 0, "conduction_spin_splitting_meV": 0, "conduction_spin_splitting_coefficient_α_eV_Å": 0}, "structure": {"cell": {"a": 5.68, "b": 5.368, "c": 15.02}, "sites": [["Ge", "4c", 0.25, 0, 0.1702], ["Se", "4d", -0.0158, 0.25, 0.25], ["Cl", "8e", 0.0241, 0.7192, 0.4127]], "relaxed_in": "r²SCAN+rVV10", "starting_structure": "a calculated one from the Alexandria database"}, "ground_state": {"method": "r²SCAN+rVV10", "program": "dft", "energy_above_hull_meV_per_atom": 14, "magnetic_order": "none"}, "notes_on_the_results": {"notes": ["Without the coupling, neither edge is a threefold level that lies clear of the other bands, so no split-off energy is given."]}, "run_times": {"this_property": ["r²SCAN single point, 2 runs (16 atoms): 9 s (18 k-points) and 12 s (100 k-points) on 4 vCPUs (AMD EPYC 9R45).", "r²SCAN single point with band energies (16 atoms, 18 k-points, bands at 47 k-points): 10 s on 16 vCPUs (AMD EPYC).", "r²SCAN single point with band energies, 3 runs (16 atoms, 18 k-points): from 13 s (bands at 20 k-points) to 22 s (bands at 26 k-points) on 4 vCPUs, summing to 51 s.", "r²SCAN+SOC single point with band energies (16 atoms, 18 k-points, with a search for the band edges over many further k-points): 37 s on 16 vCPUs (Intel Xeon).", "Together these used 17 vCPU-minutes."]}}